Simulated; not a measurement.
{"formula": "SnNTe", "space_group": "P2_1/c", "property": "large polarons", "method": {"name": "r²SCAN+rVV10, by Fröhlich's model and Feynman's solution of it, from the band masses, the Born charges and the vibrations at Γ, with the response to a field in r²SCAN", "program": "dft", "known_error": "In our tests on six simple semiconductors and halides, the electrons' coupling lay within 20% of the value that follows from measurements in five (listed by Devreese, arXiv:cond-mat/0004497) and was half of it in CuCl (whose measured phonon we took from memory), and holes, edges of d or f bands and compounds of Pb, Bi or Po weren't tested."}, "notes": ["Spin–orbit coupling is left out. Where an edge is made of the levels of Sn or Te, other than s levels, it can change that carrier's mass severalfold, and the other values change with the mass.", "Masses are in electron masses, at the polar phonons' energy from each band edge, and α is the Fröhlich coupling. The model leaves out short-range forces, which can trap a carrier whatever its α.", "Here k is in the reciprocal vectors of the cell that is given.", "The remaining notes are on the crystal's structure and ground state.", "Without spin–orbit coupling, a narrow gap in r²SCAN+rVV10 of a compound of Sb, Te, Hg or Tl can be too wide as well as too narrow.", "With spin–orbit coupling a gap in r²SCAN+rVV10 is usually too narrow, so it needn't be nearer the real one than the gap without."], "caution": "Some of these results are doubtful; see the notes after them.", "structure": {"cell": {"a": 9.762, "b": 4.502, "c": 9.012, "beta": 102.69}, "sites": [["Sn", "4e", 0.1399, 0.2483, 0.4075], ["N", "4e", 0.4854, 0.0978, 0.9638], ["Te", "4e", 0.1641, 0.7505, 0.164]], "relaxed_in": "r²SCAN+rVV10", "starting_structure": "a calculated one from the Alexandria database"}, "values": {"electron_frohlich_coupling": null, "electron_polaron_binding_meV": null, "electron_polaron_mass_m_e": null, "hole_frohlich_coupling": null, "hole_polaron_binding_meV": null, "hole_polaron_mass_m_e": null, "mean_longitudinal_polar_phonon_meV": null}, "ground_state": {"method": "r²SCAN+rVV10", "program": "dft", "energy_above_hull_meV_per_atom": 77, "magnetic_order": "none"}, "notes_on_the_results": {"notes": ["A vibration at Γ is imaginary, at 29i cm⁻¹, so the crystal would distort. That vibration's kinetic energy is 54% Sn and 42% Te.", "ε∞ is 21.71. What follows is for the undistorted crystal, and leaves out any vibration that stays imaginary with the long wave's own field. By the others, 1/ε∞ − 1/ε₀, as a mean over directions, is 0.0747. The longitudinal polar modes that screen most lie between 2 and 15 meV. One mean stands for them only roughly. Of all this, only ε∞ counts as a value.", "Electrons, at a point near k = (0.32, 0.05, −0.02): the conductivity mass is 0.11, and α uses ⟨√m⟩² = 0.28, over 2 bands. Summed over the polar modes, α is 3.20, and with a mean phonon of 6 meV the length √(ħ/2mω) is 47.9 Å. The polaron is bound by 20.1 meV, and its mass is 0.20. With the band's anisotropy, the coupling is taken to add to the polaron's mass as α = 2.88 would in a round band. The bands' mixing, which is left out, would make the polaron heavier. By direction and band, the masses run from about 0.046 to 3.6 or more, so one mass stands for them only roughly. None of these numbers for the electrons counts as a value, since the crystal would distort, and since in r²SCAN+rVV10 another valley at a point near k = (0.2, 0.41, 0), or a flat stretch of the band, lies within 0.05 eV of their edge, and the model leaves that out.", "Holes, at a point near k = (0.21, 0, −0.19): the conductivity mass is 0.075, and α uses ⟨√m⟩² = 0.11. Summed over the polar modes, α is 2.04, and with a mean phonon of 6 meV the length √(ħ/2mω) is 78.1 Å. The polaron is bound by 12.5 meV, and its mass is 0.096. With the band's anisotropy, the coupling is taken to add to the polaron's mass as α = 1.36 would in a round band. By direction and band, the masses run from about 0.035 to 1.2 or more, so one mass stands for them only roughly. None of these numbers for the holes counts as a value, since the crystal would distort, and since in r²SCAN+rVV10 another valley at a point near k = (0.07, 0.41, 0), or a flat stretch of the band, lies within 0.05 eV of their edge, and the model leaves that out.", "With so narrow a calculated gap, ε∞ and a light band's mass can be far off, and the polarons' values with them."]}, "run_times": {"this_property": ["r²SCAN+rVV10 finite-difference Γ-point phonons with their ground state, 2 runs (12 atoms): 5.8 min (100 k-points) and 16 min (400 k-points) on 16 vCPUs (Intel Xeon).", "r²SCAN DFPT permittivity and Born charges with their ground state (12 atoms, 100 k-points, 440-point k-mesh for the density and further k-points of its own for the field's response): 11 min on 16 vCPUs (AMD EPYC).", "r²SCAN+rVV10 single point with band energies, 3 runs (12 atoms, 72 k-points): from 9 s (bands at 15 k-points) to 31 s (bands at 393 k-points) on 16 vCPUs (Intel Xeon), summing to 58 s.", "r²SCAN+rVV10 single point with band energies, 3 runs (12 atoms, 72 k-points, bands at 1 k-point): 10 s each on 4 vCPUs (Intel Xeon), summing to 30 s.", "Together these used 8.8 vCPU-hours."]}}